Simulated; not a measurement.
{"formula": "Y5Mo2O12", "space_group": "C2/m", "property": "surface energy and band edges", "of": {"face": "(1 1 -2)", "termination": "O, with 4 O at 0.49 Å beneath it as cut"}, "method": {"name": "r²SCAN+U (U = 2.7 eV on Mo) on a slab, with HSE06 for the band edges that are marked so", "program": "dft"}, "notes": ["The cut breaks 12.5 Y–O (2.22 to 2.48 Å) and 2.5 Mo–O (2.11 Å) bonds per nm², for the two new faces together.", "With a U, the d or f electrons at a face may have several states, and no other was sought.", "The slab is bare and stoichiometric. A learned potential (PET-OMat) chose its cut and starting positions, from which r²SCAN+U relaxed it, with its middle held.", "The remaining notes are on the crystal's structure and ground state.", "r²SCAN+U can choose the wrong magnetic order, or give one to a crystal that really has none."], "caution": "Some of these results are doubtful; see the notes after them.", "structure": {"cell": {"a": 12.273, "b": 5.713, "c": 7.51, "beta": 108.03}, "sites": [["Y", "2a", 0, 0, 0], ["Y", "4i", 0.3056, 0, 0.1397], ["Y", "4i", 0.3148, 0, 0.6776], ["Mo", "4h", 0, 0.2171, 0.5], ["O", "4i", 0.0004, 0, 0.2953], ["O", "4i", 0.4993, 0, 0.3188], ["O", "8j", 0.1549, 0.2521, 0.0752], ["O", "8j", 0.1632, 0.2552, 0.5823]], "relaxed_in": "r²SCAN+U (U = 2.7 eV on Mo)", "starting_structure": "a measured one from the Crystallography Open Database", "slab": {"atoms": 114, "thickness_A": 18.8, "surface_cell": {"a": 6.77, "b": 11.79, "gamma": 90.8}}}, "values": {"surface_energy_J_per_m2": null, "ionisation_energy_eV": null, "electron_affinity_eV": null}, "ground_state": {"method": "r²SCAN+U", "program": "dft", "energy_above_hull_meV_per_atom": 0, "magnetic_order": "ferromagnetic", "kind_of_order_is_decided_in_this_method": false}, "notes_on_the_results": {"notes": ["The slab, or the cell that it's set against, may not have kept the crystal's state of spins and orbitals. So its figures are unreliable, and none is given as a value.", "The remaining notes are on the crystal's structure and ground state.", "The magnetic order is undecided, since the lowest states are too close to rank with confidence.", "The gap depends on the order: in r²SCAN+U and on the same k-points, another state, with opposed spins and no net moment, has a gap that is 0.05 eV wider.", "Where a spin is spread over several atoms, as here, the gap in r²SCAN+U was mostly from a tenth to nearly all of HSE06's in our tests."], "on_the_method": {"known_error": "None applies, since it gives no value."}}, "run_times": {"this_property": ["The learned potential PET-OMat, first guess at the structure, which DFT may not use (19 atoms): 11 s on 4 vCPUs (Intel Xeon).", "The learned potential PET-OMat, screening and relaxations of candidate slabs, 3 runs (at most 96 atoms): from 62 s (1 face) to 9.3 min (14 faces) on 16 vCPUs (AMD EPYC), summing to 15 min.", "r²SCAN+U relaxation in a fixed cell, 6 runs (spin-polarised, cell with vacuum): from 13 min (38 atoms, 16 k-points, 10 steps) to 60 min (57 atoms, 49 k-points, 7 steps) on 16 vCPUs, summing to 2.7 h.", "r²SCAN+U relaxation in a fixed cell, 2 runs (spin-polarised, cell with vacuum): 36 min (95 atoms, 30 k-points, 8 steps) and 36 min (114 atoms, 8 k-points, 12 steps) on 32 vCPUs (AMD EPYC).", "r²SCAN+U single point, 9 runs (spin-polarised): from 34 s (19 atoms, 5×5×5 k-mesh) to 16 min (38 atoms, 100 k-points, cell with vacuum) on 16 vCPUs, summing to 46 min.", "r²SCAN+U single point, 4 runs (spin-polarised, cell with vacuum): from 5.7 min (57 atoms, 56 k-points) to 20 min (57 atoms, 100 k-points) on 32 vCPUs, summing to 40 min.", "r²SCAN+U single point with band energies (114 atoms, 15 k-points, bands at 17 k-points, spin-polarised, cell with vacuum): 17 min on 32 vCPUs (Intel Xeon).", "r²SCAN+U single point with band energies (19 atoms, 30 k-points, bands at 1 k-point, spin-polarised): 41 s on 4 vCPUs (Intel Xeon).", "r²SCAN+U single point with band energies (19 atoms, 75 k-points, bands at 1 k-point, spin-polarised): 27 s on 16 vCPUs (AMD EPYC).", "HSE06 single point with band energies (19 atoms, 30 k-points, bands at 5 k-points, spin-polarised): 2.5 min on 16 vCPUs (AMD EPYC).", "PBEsol+U single point (19 atoms, 12 k-points, spin-polarised): 19 s on 4 vCPUs (AMD EPYC).", "HSE06 single point, 2 runs (spin-polarised): 87 s (19 atoms, 30 k-points) and 83 min (38 atoms, 16 k-points, cell with vacuum) on 16 vCPUs (AMD EPYC).", "HSE06 single point (76 atoms, 6 k-points, spin-polarised, cell with vacuum): 2.3 h on 32 vCPUs (Intel Xeon).", "r²SCAN+U single point, with its SCF unconverged, 2 runs (95 atoms, 56 k-points, spin-polarised, cell with vacuum): 40 min to 1.8 h each on 32 vCPUs (AMD EPYC).", "r²SCAN+U single point, out of memory (95 atoms, 56 k-points, spin-polarised, cell with vacuum): 20 s on 32 vCPUs (AMD EPYC).", "Together these used 306 vCPU-hours.", "These runs were for 3 cuts of its faces together."]}}